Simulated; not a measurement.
{"formula": "TiNiPt6", "space_group": "P4/mmm", "property": "orbital make-up of the electronic states", "method": {"name": "r²SCAN, with Löwdin's projections of the states", "program": "our DFT code", "known_error": "In our tests on 61 crystals, our DFT code and VASP agreed within 0.05 eV on a centre and 1 point on a share nine times in ten, but another choice of orbitals often changes a share by 10 to 60% of itself, and typically moves a centre by 0.1 eV, or by 0.3 for an early metal's d and 0.7 for a metal's p."}, "notes": ["Our DFT code projects the states on free atoms' orbitals, made orthogonal by Löwdin's method, and our own script averages over energy, so counts and shares are approximate.", "A shell's centre is the mean energy of the middle 80% of its filled states, over all its element's atoms, and its marks are the means around their 10% and 90% points. Its count includes its share of the bonds, so a formally empty shell has one too.", "Energies are from the Fermi level, and states are counted down to −12 eV, or −17 for Ti 3d. A shell may have gaps between its marks, so its centre is a mean and needn't be a level. Weight in a distant band can pull a mark far out, and the centre too.", "Densities of states are of both spins, and are converged to about 5%, except beside narrow peaks and in dips. Those at the Fermi level are averaged over about 0.1 eV, so beside a steep edge they take in its tail.", "The rest of the states lies in shells that aren't named, such as most elements' outer s, or in no orbital, as between the atoms. Most metals' empty p shells aren't projected on, so their neighbours' counts and shares take in part of that weight.", "These states are calculated without spin–orbit coupling, which would split Pt 5d.", "The remaining notes are on the crystal's structure and ground state.", "A non-collinear magnetic order, of which none was calculated, may be lower.", "r²SCAN can give a metal moments that are too large, or that the real one lacks, and can choose the wrong order."], "values": {"filled_shells": {"Ti 3d": {"electrons_per_atom": 2.8, "centre_eV": -3.02, "lower_mark_eV": -6.2, "upper_mark_eV": -0.6}, "Ni 3d": {"electrons_per_atom": 8.7, "centre_eV": -2.12, "lower_mark_eV": -4.3, "upper_mark_eV": -0.6}, "Pt 5d": {"electrons_per_atom": 8.9, "centre_eV": -3.71, "lower_mark_eV": -6.2, "upper_mark_eV": -1.1}}, "states_at_the_fermi_level_per_eV_per_atom": 0.95, "mean_states_per_eV_per_atom_in_ranges_from_the_fermi_level": {"−1.5 to 0 eV": 1.04, "−0.3 to 0 eV": 0.95, "0 to 0.3 eV": 0.77, "0 to 1.5 eV": 0.67}, "shares_at_the_fermi_level_percent": {"Pt 5d": 67, "Ni 3d": 17, "Ti 3d": 8, "the rest": 9}, "states_at_the_fermi_level_per_eV_per_atom_of_its_element": {"Ti 3d": 0.6, "Ni 3d": 1.28, "Pt 5d": 0.84}}, "structure": {"cell": {"a": 5.499, "c": 3.886}, "sites": [["Ti", "1a", 0, 0, 0], ["Ni", "1c", 0.5, 0.5, 0], ["Pt", "2f", 0, 0.5, 0], ["Pt", "4k", 0.249, 0.249, 0.5]], "relaxed_in": "r²SCAN", "starting_structure": "a calculated one from the Alexandria database"}, "ground_state": {"method": "r²SCAN", "program": "our DFT code", "energy_above_hull_meV_per_atom": 0, "magnetic_order": "antiferromagnetic"}, "notes_on_the_results": {"notes": ["Within 1.5 eV of the Fermi level the density of states, per eV and atom and averaged over about 0.1 eV, is highest (1.49) at +1.40 eV. Within 1.5 eV of the Fermi level it is lowest (0.23) at +0.85 eV."]}, "run_times": {"this_property": ["Our DFT code, r²SCAN single point with density of states (16 atoms, 225 k-points, 1,377-point k-mesh for the density of states, spin-polarised): 51 s on 16 vCPUs (AMD EPYC)."]}}